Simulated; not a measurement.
{"formula": "NbVNiRh", "space_group": "Pmmm", "property": "electric field gradients and quadrupole couplings", "method": {"name": "r²SCAN", "program": "our DFT code", "known_error": "In our tests on 74 crystals, none a known magnet or with a U, 83 quadrupole couplings lay typically 10% from the measured ones, but small ones can be far off, and in four salts with nearly degenerate d orbitals Fe's Mössbauer splittings were mostly 1.6 to 3 times too large."}, "notes": ["The gradients are for atoms at rest. Vzz is the tensor's principal value of largest size. A coupling is the size of eQVzz/h, for the isotope's tabulated quadrupole moment Q (Stone, IAEA, INDC(NDS)-0833, 2021).", "The gradient at Ni is less sure than the known error says. In our repeats of gradients over 0.3 × 10²¹ V/m² that passed our other checks, our DFT code's and VASP's sizes differed by over a quarter at 17 of 48 sites of Ni and 12 of 44 of Ir, against 4% of all others.", "The gradients are those of the magnetic state, whose order, uneven filling of the orbitals or slight distortion can give a site a gradient or an asymmetry that the structure's symmetry forbids. Where it makes a site's atoms differ, the largest is given. An NQR line leaves out the hyperfine field of that order, which would split it.", "The remaining notes are on the crystal's structure and ground state.", "r²SCAN can give a metal moments that are too large, or that the real one lacks, and can choose the wrong order."], "caution": "Some of these results are doubtful; see the notes after them.", "values": {"sites": {"Nb": {"Vzz_1e21_V_per_m2": -2.24, "asymmetry": 0.19, "Vzz_axis": "along b", "isotope": "93Nb", "quadrupole_coupling_size_MHz": 17.3, "highest_NQR_line_MHz": 2.88}, "V": {"Vzz_1e21_V_per_m2": -0.69, "asymmetry": 0.6, "isotope": "51V", "quadrupole_coupling_size_MHz": 0.869, "highest_NQR_line_MHz": 0.179}, "Ni": {"Vzz_1e21_V_per_m2": -1.36, "asymmetry": 0.1, "isotope": "61Ni", "quadrupole_coupling_size_MHz": 5.31, "highest_NQR_line_MHz": 2.66}, "Rh": {"Vzz_1e21_V_per_m2": 1.57, "asymmetry": 0.67}}}, "structure": {"cell": {"a": 3.808, "b": 3.794, "c": 3.816}, "sites": [["Nb", "1a", 0, 0, 0], ["V", "1d", 0.5, 0, 0.5], ["Ni", "1f", 0.5, 0.5, 0], ["Rh", "1g", 0, 0.5, 0.5]], "relaxed_in": "r²SCAN", "starting_structure": "a calculated one from the Alexandria database"}, "ground_state": {"method": "r²SCAN", "program": "our DFT code", "energy_above_hull_meV_per_atom": 71, "magnetic_order": "antiferromagnetic"}, "notes_on_the_results": {"notes": ["By Löwdin's projections, Nb's d orbitals hold 4.42 electrons, and dxy + dx²−y² − (dxz + dyz)/2 − dz² is +0.16, with z along the axis of Vzz. These counts move charge from anions to cations, so they compare only between sites with like neighbours, and to about 0.03 electron. A positive imbalance makes Vzz more positive, but uneven p orbitals, which aren't counted, often outweigh it.", "At V, Ni and Rh, a coarser mesh of k-points may change the gradient by up to a quarter, or by 0.04 × 10²¹ V/m² where it is small."]}, "run_times": {"this_property": ["Our DFT code, r²SCAN single point with electric field gradients, 2 runs (8 atoms, spin-polarised): 37 s (1,728 k-points) and 99 s (3,564 k-points) on 16 vCPUs (Intel Xeon).", "Our DFT code, r²SCAN single point (8 atoms, 1,872 k-points, spin-polarised): 73 s on 16 vCPUs (Intel Xeon).", "Together these used 56 vCPU-minutes."]}}